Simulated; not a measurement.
{"formula": "Sc3WC3", "space_group": "Cmcm", "property": "orbital make-up of the electronic states", "method": {"name": "r²SCAN, with Löwdin's projections of the states", "program": "our DFT code", "known_error": "In our tests on 61 crystals, our DFT code and VASP agreed within 0.05 eV on a centre and 1 point on a share nine times in ten, but another choice of orbitals often changes a share by 10 to 60% of itself, and typically moves a centre by 0.1 eV, or by 0.3 for an early metal's d and 0.7 for a metal's p."}, "notes": ["Our DFT code projects the states on free atoms' orbitals, made orthogonal by Löwdin's method, and our own script averages over energy, so counts and shares are approximate.", "A shell's centre is the mean energy of the middle 80% of its filled states, over all its element's atoms, and its marks are the means around their 10% and 90% points. Its count includes its share of the bonds, so a formally empty shell has one too.", "Energies are from the Fermi level, and states are counted down to −17 eV. A shell may have gaps between its marks, so its centre is a mean and needn't be a level. Weight in a distant band can pull a mark far out, and the centre too.", "Densities of states are of both spins, and are converged to about 5%, except beside narrow peaks and in dips. Those at the Fermi level are averaged over about 0.1 eV, so beside a steep edge they take in its tail.", "The rest of the states lies in shells that aren't named, such as most elements' outer s, or in no orbital, as between the atoms. Most metals' empty p shells aren't projected on, so their neighbours' counts and shares take in part of that weight.", "The d shell of Sc is wide enough to take in part of the neighbours' states, so its weight in the filled states and at the Fermi level can be too high.", "These states are calculated without spin–orbit coupling, which would split W 5d."], "values": {"filled_shells": {"Sc 3d": {"electrons_per_atom": 1.7, "centre_eV": null, "lower_mark_eV": null, "upper_mark_eV": -0.5}, "W 5d": {"electrons_per_atom": 4.7, "centre_eV": null, "lower_mark_eV": null, "upper_mark_eV": -1.0}, "C 2p": {"electrons_per_atom": 3.4, "centre_eV": -2.79, "lower_mark_eV": -4.5, "upper_mark_eV": -1.3}}, "states_at_the_fermi_level_per_eV_per_atom": 0.56, "mean_states_per_eV_per_atom_in_ranges_from_the_fermi_level": {"−1.5 to 0 eV": 0.37, "−0.3 to 0 eV": 0.44, "0 to 0.3 eV": 0.52, "0 to 1.5 eV": 0.38}, "shares_at_the_fermi_level_percent": {"Sc 3d": 57, "W 5d": 20, "C 2p": 11, "the rest": 12}, "states_at_the_fermi_level_per_eV_per_atom_of_its_element": {"Sc 3d": 0.74, "W 5d": 0.77, "C 2p": 0.15}}, "structure": {"cell": {"a": 8.589, "b": 9.673, "c": 4.752}, "sites": [["Sc", "4c", 0, 0.1114, 0.25], ["Sc", "8g", 0.229, 0.3817, 0.25], ["W", "4c", 0, 0.6767, 0.25], ["C", "4c", 0, 0.8751, 0.25], ["C", "8g", 0.2229, 0.6202, 0.25]], "relaxed_in": "r²SCAN", "starting_structure": "a calculated one from the Alexandria database"}, "ground_state": {"method": "r²SCAN", "program": "our DFT code", "energy_above_hull_meV_per_atom": 52, "magnetic_order": "none"}, "notes_on_the_results": {"notes": ["Part of Sc 3d lies far down, among the s bands, which pull its lower mark down to −7.9 eV, and can pull its centre too, which comes out at −2.60 eV, so neither is given as a value.", "Part of W 5d lies far down, among the s bands, which pull its lower mark down to −7.6 eV, and can pull its centre too, which comes out at −3.09 eV, so neither is given as a value.", "Within 1.5 eV of the Fermi level the density of states, per eV and atom and averaged over about 0.1 eV, is highest (0.86) at the lower end of that range. Within 1.5 eV of the Fermi level it is lowest (0.064) at −0.50 eV."]}, "run_times": {"this_property": ["Our DFT code, r²SCAN single point with density of states (14 atoms, 288 k-points, 1,400-point k-mesh for the density of states): 22 s on 16 vCPUs (AMD EPYC)."]}}